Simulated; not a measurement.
{"formula": "SrPdPt", "space_group": "Imma", "property": "surface energy and work function", "of": {"face": "(0 0 1)", "terminations": ["half a plane of Sr, with 2 Pd at 0.97 Å beneath it as cut", "half a plane of Sr, with 2 Pt at 1.00 Å beneath it as cut"]}, "method": {"name": "r²SCAN on a slab", "program": "dft", "known_error": "In our r²SCAN tests, work functions were 0.2 eV too low on average and up to 0.7 (37 faces of 16 crystals), and five elements' mean surface energies within 21% of measurement; compounds' are untested."}, "notes": ["The surface stress is rough: in our test on one face of a metal, it went from 0.8 to 1.9 N/m with the mesh and the thickness.", "The cut leaves half of one plane on each side, and a face that ends in a whole plane can have very different values.", "The cut breaks 16.3 Sr–Pd (3.23 to 3.27 Å), 16.3 Sr–Pt (3.24 to 3.26 Å), 13.1 Pd–Pt (2.77 Å) and 6.5 Sr–Sr (3.39 to 3.40 Å) bonds per nm², for the two new faces together.", "The slab's two sides differ, so its energy and stress are their means, and any pair of numbers is in the order of the terminations.", "The slab is bare and stoichiometric. A learned potential (PET-OMat) chose its cut and starting positions, from which r²SCAN relaxed it, with its middle held. A reconstruction may have been missed, and no other thickness was tried.", "The values leave out spin–orbit coupling."], "values": {"mean_surface_energy_J_per_m2": 1.13, "work_function_eV": [3.09, 3.01], "mean_tensile_surface_stress_averaged_over_directions_N_per_m": 1.5, "outer_atoms_move_out_from_slab_middle_A": [{"Sr": -0.09}, {"Sr": -0.07}]}, "structure": {"cell": {"a": 5.504, "b": 5.566, "c": 7.85}, "sites": [["Sr", "4e", 0, 0.25, 0.6232], ["Pd", "4a", 0, 0, 0], ["Pt", "4c", 0.25, 0.25, 0.25]], "relaxed_in": "r²SCAN", "starting_structure": "a calculated one from the Open Quantum Materials Database", "slab": {"atoms": 48, "thickness_A": 15.7, "surface_cell": {"a": 7.83, "b": 7.83, "gamma": 89.4}}}, "ground_state": {"method": "r²SCAN", "program": "dft", "energy_above_hull_meV_per_atom": 0, "magnetic_order": "none"}, "notes_on_the_results": {"notes": ["Another cut of this face gives 1.22 J/m², as the mean of its two sides.", "Another cut of this face gives 1.16 J/m²."]}, "run_times": {"this_property": ["The learned potential PET-OMat, first guess at the structure, which DFT may not use (6 atoms): 8 s on 4 vCPUs (AMD EPYC).", "The learned potential PET-OMat, screening and relaxations of candidate slabs, 3 runs (at most 112 atoms): from 43 s (1 face) to 2.2 min (12 faces) on 16 vCPUs, summing to 3.7 min.", "r²SCAN relaxation in a fixed cell, 7 runs (cell with vacuum): from 21 s (18 atoms, 49 k-points, 5 steps) to 1.9 min (36 atoms, 28 k-points, 5 steps) on 16 vCPUs, summing to 7.1 min.", "r²SCAN single point, 12 runs: from 23 s (18 atoms, 100 k-points, cell with vacuum) to 2.7 min (36 atoms, 60 k-points, cell with vacuum) on 16 vCPUs, summing to 14 min.", "r²SCAN single point, 2 runs (6 atoms, 1,500 k-points): 23 s to 2.0 min each on 4 vCPUs.", "Together these used 6.7 vCPU-hours.", "These runs were for 7 cuts of its faces together."]}}